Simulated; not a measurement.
{"formula": "RbLuCdTe3", "space_group": "Cmcm", "property": "relaxed structure and formation energy", "method": {"name": "r²SCAN+rVV10", "program": "dft"}, "notes": ["A learned potential took the relaxation's first steps, and DFT finished it. No distortion of lower symmetry was looked for, except any that an order of spins or orbitals brings, so the crystal may be unstable against one.", "The values with spin–orbit coupling rest on a further run, with no atom moved. All the others leave it out.", "The hull is built from a list of measured and predicted phases of these elements, in the same method. Most of those were relaxed by a learned potential and then loosely by DFT, which in a few left the potential's cell as it was.", "A label such as Te1 counts that element's sites, in the structure's order.", "The formation energy is relative to bcc Rb, hcp Lu (ferromagnetic in r²SCAN+rVV10, unlike the real metal; the moments lower that metal by about 25 meV per Lu atom), hcp Cd and trigonal Te.", "Our list of phases has no other structure of this formula, so none was compared.", "The gap in r²SCAN+rVV10 is typically 20 to 30% too narrow, by our tests.", "With spin–orbit coupling a gap in r²SCAN+rVV10 is usually too narrow, so it needn't be nearer the real one than the gap without."], "values": {"formation_energy_eV_per_atom": -1.209, "energy_above_hull_meV_per_atom": 7, "cohesive_energy_eV_per_atom": 3.59, "band_gap_eV": 1.81, "gap_is_direct": false, "least_direct_gap_eV": 1.84, "density_g_per_cm3": 6.09, "volume_Å3_per_atom": 34.32, "magnetic_order": "none", "formation_energy_with_spin_orbit_eV_per_atom": -1.201, "band_gap_with_spin_orbit_eV": 1.58, "least_direct_gap_with_spin_orbit_eV": 1.61, "dimensions_of_bonding": 3, "is_polar": false, "nearest_neighbours_Å": {"Cd–Te": 2.78, "Lu–Te": 3.06, "Rb–Te": 3.66}, "neighbours": {"Rb": "8 Te (2 at 3.66, 4 at 3.78 and 2 at 3.95 Å)", "Lu": "6 Te (4 at 3.06 and 2 at 3.11 Å) [LuTe₆ octahedron, angles 85 to 95°]", "Cd": "4 Te (2 at 2.78 and 2 at 2.83 Å) [CdTe₄ tetrahedron, angles 103 to 119°]", "Te1": "2 Cd at 2.83 Å, 2 Lu at 3.11 Å and 2 Rb at 3.66 Å", "Te2": "1 Cd at 2.78 Å, 2 Lu at 3.06 Å and 3 Rb (2 at 3.78 and 1 at 3.95 Å)"}, "shortest_distances_of_other_pairs_Å": {"Lu–Cd": 3.71, "Rb–Cd": 3.99}, "lowest_mixture_of_other_formulas": [{"formula": "RbLuTe2", "space_group": "R-3m", "share_of_atoms": 0.667, "formation_energy_eV_per_atom": -1.566, "structure_is_by_analogy": true}, {"formula": "CdTe", "space_group": "F-43m", "share_of_atoms": 0.333, "formation_energy_eV_per_atom": -0.517, "structure_is_from": "the Materials Project"}], "energy_above_that_mixture_meV_per_atom": 7}, "structure": {"cell": {"a": 4.425, "b": 16.014, "c": 11.624}, "sites": [["Rb", "4c", 0, 0.2479, 0.25], ["Lu", "4a", 0, 0, 0], ["Cd", "4c", 0, 0.5404, 0.25], ["Te", "4c", 0, 0.93, 0.25], ["Te", "8f", 0, 0.3717, 0.5441]], "relaxed_in": "r²SCAN+rVV10", "before_relaxation": {"source": "a calculated one from the Open Quantum Materials Database", "space_group": "Cmcm", "cell": {"a": 4.439, "b": 16.432, "c": 11.681}, "sites": [["Rb", "4c", 0, 0.2464, 0.25], ["Lu", "4a", 0, 0, 0], ["Cd", "4c", 0, 0.5396, 0.25], ["Te", "4c", 0, 0.9301, 0.25], ["Te", "8f", 0, 0.3741, 0.5434]]}}, "notes_on_the_results": {"notes": ["Through its 6 Te, Lu shares edges with 2 Lu and 4 Cd, and corners with 2 Lu (Lu–Te–Lu 138°). Through its 4 Te, Cd shares edges with 4 Lu, and corners with 2 Cd (Cd–Te–Cd 103°). That count leaves out Rb.", "No moments survive from a start with parallel spins.", "The band gap is indirect, from Γ to the zone-boundary point k = (0, 1, 0). The least direct gap lies at Γ. Here k is in the reciprocal axes of the conventional cell."], "on_the_method": {"known_error": "On compounds with a large volume per atom in our tests, it missed measured formation enthalpies by 0.06 eV per atom and volumes by 1.7% on average. Its competing phases and elements may have used any of our builds. Put on one zero, their energies agreed within 0.13 meV per atom in nine of ten, but about one magnetic run in fifty ended in another state."}}, "run_times": {"relaxation_and_ground_state": ["The learned potential PET-MAD, first guess at the structure, which DFT may not use (12 atoms): 12 s on 4 vCPUs (AMD EPYC).", "r²SCAN+rVV10 single point, 3 runs (12 atoms): from 19 s (20 k-points) to 41 s (120 k-points) on 4 vCPUs (Intel Xeon), summing to 99 s.", "r²SCAN+rVV10 relaxation (12 atoms, 24 k-points, 7 steps): 59 s on 4 vCPUs (Intel Xeon).", "r²SCAN+rVV10 single point with band energies (12 atoms, 24 k-points, bands at 49 k-points): 12 s on 16 vCPUs (Intel Xeon).", "r²SCAN+rVV10 single point with band energies (12 atoms, 24 k-points, bands at 8 k-points): 27 s on 4 vCPUs (Intel Xeon).", "r²SCAN+rVV10+SOC single point with band energies, 2 runs (12 atoms, 20 k-points): 16 s (bands at 8 k-points) and 30 s (with a search for the band edges over many further k-points) on 16 vCPUs (Intel Xeon).", "Together these used 29 vCPU-minutes."]}}